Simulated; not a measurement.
{"formula": "Na2NpGeO6", "space_group": "P4_2/m", "property": "effective masses", "method": {"name": "r²SCAN without spin–orbit coupling or phonons, as the bare bands' conductivity masses, averaged over each edge's carriers at 300 K", "program": "The DFT code and BoltzTraP2 26.3.1"}, "notes": ["A carrier's mass is the harmonic mean over directions.", "The distance to the next band is the least at one k-point, among the states within 0.1 eV of the edge.", "A density-of-states mass is that of one band with both spins which would hold as many carriers.", "The moments are held in their order, which a real crystal may have lost at 300 K. Another order, even of nearly the same energy, can halve or double a heavy mass.", "Values are capped at 50 mₑ. A heavier mass is only rough, and the interpolation's noise can make it far too light.", "In reality an actinide's 5f bands are much changed by spin–orbit coupling and by correlation, which are left out, so the figures for any edge that is made of them are only a rough guide.", "The remaining notes are on the crystal's structure and ground state.", "A partly filled 5f shell has several states in r²SCAN, and a calculation can end in one that is up to 0.1 eV per atom above the lowest, with another gap and another ranking of the magnetic orders.", "The ground state's moments on neptunium are the spins alone, without the orbital moments that spin–orbit coupling brings. The real moments on neptunium, and their order, may be quite different, or they may vanish.", "r²SCAN puts the filled 5f levels of neptunium too high and the empty ones too low, so the real gap may be much wider than r²SCAN's, as it was by 1.5 to 2 eV in our tests of three dioxides.", "With spin–orbit coupling a gap in r²SCAN is usually too narrow, so it needn't be nearer the real one than the gap without.", "r²SCAN can choose the wrong magnetic order, or give one to a crystal that really has none."], "caution": "Some of these results are doubtful; see the notes after them.", "values": {"electron_mass_mₑ": 6.4, "electron_masses_by_direction_mₑ": {"in the ab plane": 8.0, "along c": 4.5}, "electron_density_of_states_mass_mₑ": 3.3, "effective_density_of_conduction_states_at_300_K_per_cm3": 1.5e+20, "conduction_bottom_at": "Γ", "distance_to_the_next_conduction_band_of_its_spin_eV": 0.05, "distance_to_the_conduction_bottom_of_the_other_spin_eV": 0.07, "hole_mass_mₑ": "over 50", "hole_masses_by_direction_mₑ": {"in the ab plane": "over 50", "along c": "over 50"}, "hole_density_of_states_mass_mₑ": 32, "effective_density_of_valence_states_at_300_K_per_cm3": 4.6e+21, "valence_top_at": "Γ", "distance_to_the_next_valence_band_of_its_spin_eV": 0.0, "distance_to_the_valence_top_of_the_other_spin_eV": 0.91}, "structure": {"cell": {"a": 5.364, "c": 9.587}, "sites": [["Na", "2c", 0, 0.5, 0], ["Na", "2e", 0, 0, 0.25], ["Np", "2d", 0, 0.5, 0.5], ["Ge", "2f", 0.5, 0.5, 0.25], ["O", "4j", 0.2024, 0.1584, 0], ["O", "8k", 0.2683, 0.3404, 0.3453]], "relaxed_in": "r²SCAN", "starting_structure": "a guess, made by putting other elements into another crystal's structure, and relaxing or resizing it with learned potentials"}, "ground_state": {"method": "r²SCAN", "program": "dft", "energy_above_hull_meV_per_atom": 0, "magnetic_order": "ferromagnetic", "kind_of_order_is_decided_in_this_method": false}, "notes_on_the_results": {"notes": ["Holes, whose edge lies at Γ: 530 mₑ in the ab plane and 870 along c, with a harmonic mean of 610. Their density-of-states mass, that of one band with both spins which would hold as many carriers as all their valleys do, is 32.2 mₑ. Two bands of one spin meet at the edge, to within 5 meV. The other spin's edge lies about 0.91 eV lower.", "The gap of these bands, 1.69 eV, is well under HSE06's, 4.01, so their edges may be other states than the real ones, or have other shapes.", "The remaining notes are on the crystal's structure and ground state.", "The magnetic order is undecided, since the lowest states are too close to rank with confidence."], "on_the_method": {"known_error": "We have no test on magnets or on bands as narrow as its electrons' and holes', whose masses depend strongly on the functional, and whose real carriers often hop as small polarons."}}, "run_times": {"this_property": ["r²SCAN single point with band energies, 5 runs (20 atoms, 144 k-points, spin-polarised): from 32 s (bands at 18 k-points) to 2.5 min (bands at 320 k-points) on 16 vCPUs, summing to 5.6 min.", "BoltzTraP2, band interpolation and Boltzmann transport (20 atoms, 10 bands, 118 irreducible k-points): 6 s on 4 vCPUs (AMD EPYC).", "Together these used 90 vCPU-minutes."]}}